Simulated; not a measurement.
{"formula": "Al4C3", "space_group": "R-3m", "property": "refractive index and optical absorption", "method": {"name": "r²SCAN by independent particles, moved to HSE06's gap, without excitons, local fields, phonons or spin–orbit coupling", "program": "dft", "known_error": "In our tests on 54 crystals with direct gaps over 1.2 eV, it missed the refractive index measured below the gap by 3% on average, while Abbe numbers were about a quarter too high, and absorption near the edge was often only half the measured."}, "notes": ["The onsets share the error of HSE06's gap. In our tests on 150 semiconductors to which it gave 1 to 4 eV, HSE06 missed the measured gap by 0.3 eV on average, and was up to about 1 eV too narrow in ionic ones.", "Coordinates of k are in the reciprocal axes of the conventional cell.", "The remaining notes are on the crystal's structure and ground state.", "The gap in r²SCAN is typically 20 to 30% too narrow, by our tests."], "caution": "Some of these results are doubtful; see the notes after them.", "values": {"refractive_index_at_long_wavelengths": 2.61, "electronic_permittivity": 6.81, "refractive_index_at_589_nm": 2.73, "refractive_index_at_589_nm_by_polarisation": {"across c": 2.66, "along c": 2.88}, "birefringence_at_long_wavelengths": 0.187, "birefringence_at_589_nm": 0.227, "abbe_number": null, "onset_of_direct_absorption_at_1_per_μm_eV": 3.69, "onset_above_band_gap_eV": 1.54, "onset_of_direct_absorption_at_10_per_μm_eV": 4.29, "direct_absorption_at_589_nm_per_μm": 0, "efficiency_of_an_ideal_solar_cell_0.5_μm_thick_by_direct_absorption_percent": 1.1}, "measured": ["Measured: refractive index 2.7 (at 589 nm, single value).", "Measured: refractive index 2.7 (hexagonal, at 589 nm, in the basal plane).", "Measured: refractive index 2.75 (at 700 nm, along c, 298 K).", "Measured: refractive index 2.7 (hexagonal, at 589 nm).", "Measured: refractive index 2.7 (at 589 nm, in the basal plane, 293 K).", "Measured: refractive index 2.75 (hexagonal, at 589 nm, along c).", "Measured: refractive index 2.7 (at 700 nm, in the basal plane, 298 K).", "Measured: refractive index 2.75 (at 589 nm, along c, 293 K)."], "structure": {"cell": {"a": 3.337, "c": 24.948}, "sites": [["Al", "6c", 0, 0, 0.1301], ["Al", "6c", 0, 0, 0.2935], ["C", "3a", 0, 0, 0], ["C", "6c", 0, 0, 0.2168]], "relaxed_in": "r²SCAN", "starting_structure": "a measured one from the Crystallography Open Database"}, "ground_state": {"method": "r²SCAN", "program": "dft", "energy_above_hull_meV_per_atom": 0, "magnetic_order": "none"}, "notes_on_the_results": {"notes": ["Every transition is moved up by 0.49 eV, which makes the least direct gap 2.89 eV, as in HSE06. The band gap in HSE06 is 2.16 eV, and without phonons nothing is absorbed between the two.", "The transition across r²SCAN's least direct gap, at the zone-boundary point k = (0.5, 0, 0.5), is weak: its Kane energy 2|p|²/m is 0.12 eV, as a mean over polarisations (0.18 across c and 0.00 along c). The first transition at that point whose mean Kane energy is 1 eV or more lies 1.23 eV higher.", "Direct absorption that is under 1 per μm, but can still matter in a thick piece, begins at the least direct gap of 2.89 eV.", "Some polarisation reaches 1 per μm at 3.66 eV, and at 4.01 eV all of them do, a spread of 0.35 eV. By axis, it is first reached at 4.01 eV across c and 3.66 eV along c.", "Up to 10 eV, the mean ε₂, smoothed, has peaks of 16 at 5.9 eV and 10 at 8.1 eV.", "The mean index rises by 0.0964 from 656 to 486 nm, for an Abbe number of 18.0, which doesn't count, since the crystal absorbs at or near those wavelengths.", "Sunlight (AM1.5G) offers 11.4 mA/cm² above the band gap of 2.16 eV, of which a film 500 nm thick on a mirror, with no reflection at its front, absorbs 0.7. With only the radiative loss of a perfect absorber with that gap, a film's efficiency would be 1.1%. That counts only direct absorption. With so indirect a gap a real film also absorbs with a phonon's help, as silicon does, and could be far more efficient."]}, "run_times": {"this_property": ["HSE06 single point with band energies (7 atoms, 121 k-points, bands at 3 k-points): 25 s on 16 vCPUs (AMD EPYC).", "r²SCAN single point with independent-particle optics, 2 runs (7 atoms, 338 k-points): 7 s (1 k-point for the optics, 11 empty bands) and 85 s (20 empty bands) on 4 vCPUs (AMD EPYC).", "Together these used 13 vCPU-minutes."]}}